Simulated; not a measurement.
{"formula": "Sr2LaPd4Sn3", "space_group": "P-4m2", "property": "orbital make-up of the electronic states", "method": {"name": "r²SCAN, with Löwdin's projections of the states", "program": "our DFT code", "known_error": "In our tests on 61 crystals, our DFT code and VASP agreed within 0.05 eV on a centre and 1 point on a share nine times in ten, but another choice of orbitals often changes a share by 10 to 60% of itself, and typically moves a centre by 0.1 eV, or by 0.3 for an early metal's d and 0.7 for a metal's p."}, "notes": ["Our DFT code projects the states on free atoms' orbitals, made orthogonal by Löwdin's method, and our own script averages over energy, so counts and shares are approximate.", "A shell's centre is the mean energy of the middle 80% of its filled states, over all its element's atoms, and its marks are the means around their 10% and 90% points. Its count includes its share of the bonds, so a formally empty shell has one too.", "Energies are from the Fermi level, and states are counted down to −12 eV, or −17 for La 5d, Sn 5s and Sn 5p. A shell may have gaps between its marks, so its centre is a mean and needn't be a level. Weight in a distant band can pull a mark far out, and the centre too.", "Densities of states are of both spins, and are converged to about 5%, except beside narrow peaks and in dips. Those at the Fermi level are averaged over about 0.1 eV, so beside a steep edge they take in its tail.", "The rest of the states lies in shells that aren't named, such as most elements' outer s, or in no orbital, as between the atoms. Most metals' empty p shells aren't projected on, so their neighbours' counts and shares take in part of that weight.", "The empty d shell of Sr is projected on for the shares, and not for the counts.", "The d shells of Sr and La are wide enough to take in part of the neighbours' states, so their weight in the filled states and at the Fermi level can be too high.", "The f shell of La is empty in the free atom, so its count is mixed in from other states, and its weight in the filled states and at the Fermi level depends much on the projection.", "These states are calculated without spin–orbit coupling, which would split Sn 5p."], "values": {"filled_shells": {"La 5d": {"electrons_per_atom": 2.3, "centre_eV": -2.39, "lower_mark_eV": -5.5, "upper_mark_eV": -0.4}, "La 4f": {"electrons_per_atom": 0.2, "centre_eV": -2.32, "lower_mark_eV": -3.9, "upper_mark_eV": -0.4}, "Pd 4d": {"electrons_per_atom": 9.4, "centre_eV": -3.25, "lower_mark_eV": -4.2, "upper_mark_eV": -2.1}, "Sn 5s": {"electrons_per_atom": 1.5, "centre_eV": -7.54, "lower_mark_eV": -8.6, "upper_mark_eV": -2.8}, "Sn 5p": {"electrons_per_atom": 3.1, "centre_eV": -2.48, "lower_mark_eV": -4.4, "upper_mark_eV": -0.4}}, "states_at_the_fermi_level_per_eV_per_atom": 0.49, "mean_states_per_eV_per_atom_in_ranges_from_the_fermi_level": {"−1.5 to 0 eV": 0.52, "−0.3 to 0 eV": 0.47, "0 to 0.3 eV": 0.54, "0 to 1.5 eV": 0.48}, "shares_at_the_fermi_level_percent": {"Sn 5p": 36, "Pd 4d": 18, "Sr 4d": 17, "La 5d": 13, "Sn 5s": 2, "La 4f": 1, "the rest": 11}, "states_at_the_fermi_level_per_eV_per_atom_of_its_element": {"Sr 4d": 0.42, "La 5d": 0.65, "La 4f": 0.063, "Pd 4d": 0.22, "Sn 5s": 0.041, "Sn 5p": 0.59}}, "structure": {"cell": {"a": 4.74, "c": 11.083}, "sites": [["Sr", "2g", 0, 0.5, 0.2786], ["La", "1a", 0, 0, 0], ["Pd", "1c", 0.5, 0.5, 0.5], ["Pd", "1d", 0, 0, 0.5], ["Pd", "2g", 0, 0.5, 0.8531], ["Sn", "1b", 0.5, 0.5, 0], ["Sn", "2g", 0, 0.5, 0.6156]], "relaxed_in": "r²SCAN", "starting_structure": "a calculated one from the Alexandria database"}, "ground_state": {"method": "r²SCAN", "program": "our DFT code", "energy_above_hull_meV_per_atom": 55, "magnetic_order": "none"}, "notes_on_the_results": {"notes": ["Within 1.5 eV of the Fermi level the density of states, per eV and atom and averaged over about 0.1 eV, is highest (0.71) at −0.85 eV. It stays above half of that from −1.28 to +1.08 eV. Within 1.5 eV of the Fermi level it is lowest (0.26) at the lower end of that range."]}, "run_times": {"this_property": ["Our DFT code, r²SCAN single point with density of states, 2 runs (10 atoms, 256 k-points, 1,176-point k-mesh for the density of states): 43 to 48 s each on 16 vCPUs (AMD EPYC).", "Of these, the runs added for the analysis of the shells (methods run: r²SCAN) used 11 vCPU-minutes.", "Of these, the runs added for the analysis of the Fermi level (methods run: r²SCAN) used 13 vCPU-minutes.", "A calculation may also rest on runs that weren't added for it."]}}